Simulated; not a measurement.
{"formula": "In4As3P", "space_group": "P-43m", "property": "lattice thermal conductivity", "of": {"temperature_K": 300}, "method": {"name": "the phonons' Boltzmann equation with three-phonon, four-phonon and isotope scattering, and wave-like tunnelling between branches, on forces from r²SCAN+rVV10", "program": "The DFT code, phono3py 4.13 and FourPhonon 1.3, with our own scripts for the force constants", "known_error": "In our test of r²SCAN near 300 K on 44 crystals that are bonded in three dimensions, it lay typically 13% above single crystals' measured values and 50% above polycrystals', and one in ten was off by a factor of 2."}, "notes": ["The conductivity is the ordered model's. Scattering by disorder is left out, so the disordered alloy's may be several times lower, above all where it mixes unlike masses.", "The conductivity is a mean over directions, for the perfect lattice as it is at 0 K, whether or not that survives to this temperature.", "The force constants were fitted to the forces in 78 randomly displaced supercells, with Born charges found by perturbation theory with r²SCAN.", "The strongest bonds set the cubic forces' share, which says little of a loosely held atom.", "The carriers' medians are weighted by the heat that each mode carries, and that of the free path needn't be the product of the other two. These medians follow whichever modes still carry the heat, so more scattering can raise them.", "Branches are counted from the lowest at each wavevector.", "The phonons' mesh has 1,331 wavevectors, and a listed mode's share of the heat is that of all its equivalent wavevectors together. The modes nearest Γ also stand for the longer waves that the mesh misses, so their shares, and those of the lowest frequencies, depend on the mesh. The four-phonon rates are sampled at random, so the lifetime and share of a mode that is scattered mostly that way can be far off.", "Tunnelling between branches is in the conductivity, and is left out of the shares of the heat and of the medians. Tunnelling isn't calculated again for any figure in grains, with one isotope or without four-phonon scattering.", "The grains' walls are taken to scatter every phonon.", "Wavevectors q are in the reciprocal axes of the conventional cell."], "caution": "Some of these results are doubtful; see the notes after them.", "values": {"conductivity_W_per_m_K": 29, "isotopically_pure_conductivity_W_per_m_K": 29, "conductivity_in_100_nm_grains_W_per_m_K": 7.0, "lattice_thermal_diffusivity_mm2_per_s": 21, "isochoric_heat_capacity_MJ_per_m3_K": 1.42, "heat_carriers": {"median_free_path_nm": 720, "median_speed_km_per_s": 2.2, "median_lifetime_ps": 340, "percent_of_heat_capacity_that_carries_half_the_heat": 0.81}, "frequency_below_which_heat_is_carried_cm-1": {"50%": 33, "90%": 64}, "percent_of_heat_by_frequency_cm-1": {"0 to 20": 12, "20 to 30": 21, "30 to 40": 30, "40 to 50": 19, "50 to 60": 6, "60 to 70": 3, "70 to 80": 1, "80 to 90": 1, "90 to 100": 1, "over 100": 4}, "percent_of_heat_by_branch": {"1": 28, "2": 34, "3": 24, "4": 2, "5": 2, "6": 2, "7 to 24": 10}, "modes_that_carry_the_most_heat": [{"branch": 3, "at": "q = (1/11, 1/11, 0)", "equivalent_wavevectors": 12, "frequency_cm-1": 31, "speed_km_per_s": 4.3, "lifetime_ps": 660, "percent_of_heat": 11.0}, {"branch": 3, "at": "q = (1/11, 0, 0)", "equivalent_wavevectors": 6, "frequency_cm-1": 20, "speed_km_per_s": 4.0, "lifetime_ps": 660, "percent_of_heat": 5.8}, {"branch": 2, "at": "q = (2/11, 1/11, 0)", "equivalent_wavevectors": 24, "frequency_cm-1": 29, "speed_km_per_s": 2.3, "lifetime_ps": 680, "percent_of_heat": 5.4}, {"branch": 2, "at": "q = (1/11, 0, 0)", "equivalent_wavevectors": 6, "frequency_cm-1": 13, "speed_km_per_s": 2.5, "lifetime_ps": 1000, "percent_of_heat": 3.5}, {"branch": 1, "at": "q = (1/11, 0, 0)", "equivalent_wavevectors": 6, "frequency_cm-1": 13, "speed_km_per_s": 2.5, "lifetime_ps": 1000, "percent_of_heat": 3.5}, {"branch": 2, "at": "q = (2/11, 2/11, 1/11)", "equivalent_wavevectors": 24, "frequency_cm-1": 33, "speed_km_per_s": 2.3, "lifetime_ps": 460, "percent_of_heat": 3.3}, {"branch": 1, "at": "q = (3/11, 2/11, 1/11)", "equivalent_wavevectors": 48, "frequency_cm-1": 34, "speed_km_per_s": 1.7, "lifetime_ps": 350, "percent_of_heat": 2.6}, {"branch": 2, "at": "q = (3/11, 2/11, 1/11)", "equivalent_wavevectors": 48, "frequency_cm-1": 40, "speed_km_per_s": 2.1, "lifetime_ps": 210, "percent_of_heat": 2.6}], "heat_capacity_weighted_anharmonic_linewidth_percent_of_frequency": 0.91, "cubic_forces_at_classical_thermal_displacements_percent_of_harmonic": 18, "four_phonon_percent_of_heat_carrying_phonons_scattering": 34, "tunnelling_percent_of_conductivity": 1}, "structure": {"cell": {"a": 6.032}, "sites": [["In", "4e", 0.246, 0.246, 0.246], ["As", "3c", 0, 0.5, 0.5], ["P", "1a", 0, 0, 0]], "relaxed_in": "r²SCAN+rVV10", "starting_structure": "an ordered model of a disordered alloy, made by putting other elements into a structure from the Materials Project or the Crystallography Open Database and relaxing it with the learned potential PET-OMat"}, "ground_state": {"method": "r²SCAN+rVV10", "program": "dft", "energy_above_hull_meV_per_atom": 3, "magnetic_order": "none"}, "notes_on_the_results": {"notes": ["The conductivity would be 69% higher without four-phonon scattering, and unchanged in the relaxation-time approximation. The rise without four-phonon scattering is more than those collisions' share suggests, partly since it rests on modes with little other scattering, which are sampled coarsely.", "Our own correction for the longest sound waves, which phono3py's mesh samples poorly, gives 12% of the conductivity.", "A separate calculation of its harmonic spectrum, by frozen waves, found no imaginary mode at its own wavevectors.", "The remaining notes are on the crystal's structure and ground state.", "In r²SCAN+rVV10, a gap as narrow as this crystal's is often half the real one, or less."]}, "run_times": {"this_property": ["Drawing of randomly displaced supercells: 1 s on 4 vCPUs (AMD EPYC).", "r²SCAN+rVV10 single point, 82 runs: from 9 s (24 atoms, 3×3×3 k-mesh) to 56 s (40 atoms, 48 k-points) on 16 vCPUs (AMD EPYC), summing to 30 min.", "r²SCAN DFPT permittivity and Born charges with their ground state (8 atoms, 256 k-points, 256-point k-mesh for the density and further k-points of its own for the field's response): 25 s on 16 vCPUs (AMD EPYC).", "phono3py and FourPhonon, phonon Boltzmann transport with three-phonon scattering and randomly sampled four-phonon processes, after a fit of force constants to given forces (8 atoms, 1,331 three-phonon q-points): 72 s on 16 vCPUs (Intel Xeon).", "Together these used 8.5 vCPU-hours."]}}